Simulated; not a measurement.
{"formula": "Ag3ScF7", "space_group": "Cm", "property": "electric field gradients and quadrupole couplings", "method": {"name": "r²SCAN", "program": "dft", "known_error": "In our tests on 74 crystals, none a known magnet or with a U, 83 quadrupole couplings lay typically 10% from the measured ones, but small ones can be far off, and in four salts with nearly degenerate d orbitals Fe's Mössbauer splittings were mostly 1.6 to 3 times too large."}, "notes": ["The gradients are for atoms at rest. Vzz is the tensor's principal value of largest size. A coupling is the size of eQVzz/h, for the isotope's tabulated quadrupole moment Q (Stone, IAEA, INDC(NDS)-0833, 2021). A site's number counts its element's sites in the structure's order.", "The gradients are those of the magnetic state, whose order, uneven filling of the orbitals or slight distortion can give a site a gradient or an asymmetry that the structure's symmetry forbids. Where it makes a site's atoms differ, the largest is given. An NQR line leaves out the hyperfine field of that order, which would split it.", "The remaining notes are on the crystal's structure and ground state.", "Without a U, r²SCAN can turn an insulating oxide or halide with moments into a metal.", "r²SCAN can give a metal moments that are too large, or that the real one lacks, and can choose the wrong order."], "caution": "Some of these results are doubtful; see the notes after them.", "values": {"sites": {"Ag1": {"Vzz_1e21_V_per_m2": 3.31, "asymmetry": 0.17}, "Ag2": {"Vzz_1e21_V_per_m2": 5.7, "asymmetry": 0.54}, "Sc": {"Vzz_1e21_V_per_m2": 1.25, "asymmetry": 0.6, "Vzz_axis": "towards a neighbouring F", "isotope": "45Sc", "quadrupole_coupling_size_MHz": 6.62, "highest_NQR_line_MHz": 1.37}, "F1": {"Vzz_1e21_V_per_m2": -5.24, "asymmetry": 0.5}, "F2": {"Vzz_1e21_V_per_m2": 2.58, "asymmetry": 0.48}, "F3": {"Vzz_1e21_V_per_m2": 6.49, "asymmetry": 0.6}, "F4": {"Vzz_1e21_V_per_m2": 3.24, "asymmetry": 0.78}, "F5": {"Vzz_1e21_V_per_m2": -4.27, "asymmetry": 0.81}}}, "structure": {"cell": {"a": 7.903, "b": 7.439, "c": 6.262, "beta": 122.88}, "sites": [["Ag", "2a", 0, 0, 0], ["Ag", "4b", 0.0077, 0.2651, 0.4814], ["Sc", "2a", 0.4548, 0, 0.9494], ["F", "2a", 0.1339, 0, 0.6947], ["F", "2a", 0.338, 0, 0.1931], ["F", "2a", 0.6752, 0, 0.8739], ["F", "4b", 0.1223, 0.3058, 0.2192], ["F", "4b", 0.3821, 0.2293, 0.7287]], "relaxed_in": "r²SCAN", "starting_structure": "a calculated one from the Alexandria database"}, "ground_state": {"method": "r²SCAN", "program": "dft", "energy_above_hull_meV_per_atom": 43, "magnetic_order": "ferromagnetic", "kind_of_order_is_decided_in_this_method": false}, "notes_on_the_results": {"notes": ["At Ag1, Ag2, F1, F2, F3, F4 and F5, a coarser mesh of k-points may change the gradient by up to a quarter, or by 0.04 × 10²¹ V/m² where it is small.", "Where the asymmetry is near 1, Vzz's sign and axis say little.", "The remaining notes are on the crystal's structure and ground state.", "Started from a learned potential's guess instead, DFT relaxes the crystal into another form, with space group Cm and 13.94 Å³ per atom, which is 4 meV per atom lower.", "The magnetic order is undecided, since the lowest states are too close to rank with confidence.", "The ground state's Fermi level lies about 0.1 eV below a gap of about 2.4 eV, with 1 hole between them for every 11 atoms."]}, "run_times": {"this_property": ["r²SCAN single point with electric field gradients, 2 runs (11 atoms, spin-polarised): 71 s (567 k-points) and 2.4 min (1,296 k-points) on 16 vCPUs (AMD EPYC)."]}}